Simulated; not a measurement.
{"formula": "BaZnO2", "space_group": "R-3m", "property": "electric field gradients and quadrupole couplings", "method": {"name": "r²SCAN", "program": "dft", "known_error": "In our tests on 74 crystals, 83 quadrupole couplings of various elements lay typically 10% from the measured ones, and within 25% four times in five, though small ones can be far off."}, "notes": ["The gradients are for atoms at rest. Vzz is the tensor's principal value of largest size. A coupling is the size of eQVzz/h, for the isotope's tabulated quadrupole moment Q (Stone, IAEA, INDC(NDS)-0833, 2021).", "The remaining notes are on the crystal's structure and ground state.", "The gap in r²SCAN is typically 20 to 30% too narrow, by our tests."], "caution": "The crystal's structure or ground state is in some doubt; see the notes after the results.", "values": {"sites": {"Ba": {"Vzz_1e21_V_per_m2": 9.56, "asymmetry": 0.0, "isotope": "137Ba", "quadrupole_coupling_size_MHz": 54.6, "highest_NQR_line_MHz": 27.3}, "Zn": {"Vzz_1e21_V_per_m2": -21.4, "asymmetry": 0.0, "Vzz_axis": "along c (towards a neighbouring O)", "isotope": "67Zn", "quadrupole_coupling_size_MHz": 63.1, "highest_NQR_line_MHz": 18.9}, "O": {"Vzz_1e21_V_per_m2": 7.56, "asymmetry": 0.0, "isotope": "17O", "quadrupole_coupling_size_MHz": 4.68, "highest_NQR_line_MHz": 1.4}}}, "structure": {"cell": {"a": 4.107, "c": 18.247}, "sites": [["Ba", "3a", 0, 0, 0], ["Zn", "3b", 0, 0, 0.5], ["O", "6c", 0, 0, 0.4045]], "relaxed_in": "r²SCAN", "starting_structure": "a calculated one from the Alexandria database"}, "ground_state": {"method": "r²SCAN", "program": "dft", "energy_above_hull_meV_per_atom": 155, "magnetic_order": "none"}, "notes_on_the_results": {"notes": ["The remaining notes are on the crystal's structure and ground state.", "The crystal lies 155 meV per atom above another structure of this formula, a measured one (COD 1540010) in space group P3_121."]}, "run_times": {"this_property": ["r²SCAN single point with electric field gradients (4 atoms, 500 k-points): 6 s on 4 vCPUs (AMD EPYC)."]}}